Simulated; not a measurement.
{"material": "amorphous Si₃₉Ge₂₅S₃₆", "nominal_atomic_percent": {"Ge": 25.0, "S": 36.0, "Si": 39.0}, "how_its_cells_were_made": "A learned potential (a NEP) cooled 6 melts of about 100 atoms (starting temperature 1200 K) at 0.7 K/ps, under 0.3 GPa, and another, PET-MAD, annealed them. VASP, in r²SCAN+rVV10 without spin, then relaxed each glass's atoms and volume at 0 K. The melts were cooled under a load, which was chosen to bring six trial glasses near their measured densities. So fast a quench leaves more disorder than a real glass has, and the composition may really crystallise or unmix.", "cell": "Number 2 of 6. One cell's values scatter about the glass's.", "atoms_in_the_cell": {"Ge": 25, "S": 36, "Si": 39}, "structure": {"method": "A learned potential's quench, last relaxed in r²SCAN+rVV10 by our DFT code.", "cubic_cell_side_angstrom": 13.109, "positions_angstrom": {"Ge": [[9.74, 0.2, 6.08], [12.83, 1.79, 2.48], [0.85, 3.35, 8.7], [7.69, 10.69, 7.84], [4.15, 1.91, 6.99], [4.0, 10.38, 1.42], [4.01, 3.09, 11.73], [5.49, 10.75, 3.46], [1.75, 4.08, 4.66], [11.5, 9.97, 7.12], [3.98, 5.35, 10.66], [7.51, 6.83, 7.4], [3.74, 5.48, 8.17], [11.04, 2.36, 6.15], [3.1, 2.93, 2.85], [2.47, 3.94, 0.45], [2.5, 3.73, 6.97], [6.18, 0.13, 3.89], [12.45, 7.69, 7.71], [9.93, 11.66, 7.98], [2.1, 2.11, 10.38], [10.63, 9.77, 4.77], [10.77, 12.12, 4.2], [2.93, 0.49, 8.72], [2.17, 6.51, 4.76]], "S": [[1.63, 10.62, 11.26], [5.04, 10.76, 12.56], [2.77, 7.15, 11.48], [6.0, 4.09, 5.36], [0.81, 12.64, 8.33], [7.25, 3.5, 8.65], [4.38, 12.26, 9.79], [0.74, 7.45, 1.27], [8.91, 6.64, 4.22], [3.15, 7.68, 8.15], [6.6, 9.79, 9.63], [8.27, 12.01, 1.31], [9.24, 3.76, 5.89], [12.79, 12.68, 5.04], [11.51, 6.02, 6.48], [11.95, 8.26, 3.72], [3.01, 0.26, 12.96], [1.73, 10.03, 3.77], [0.84, 5.24, 9.94], [0.26, 11.42, 1.17], [10.08, 9.76, 12.99], [6.27, 7.82, 12.72], [7.39, 4.89, 11.77], [6.65, 5.49, 2.11], [9.57, 6.72, 0.6], [6.39, 12.5, 7.46], [8.08, 0.33, 10.59], [11.62, 4.03, 12.88], [9.4, 7.77, 10.02], [11.51, 4.88, 3.19], [12.22, 7.48, 11.5], [2.46, 0.24, 4.85], [3.81, 10.62, 6.68], [7.15, 9.08, 2.7], [9.23, 1.94, 2.9], [6.96, 1.97, 0.35]], "Si": [[7.6, 0.79, 2.04], [11.71, 2.77, 8.42], [11.03, 6.5, 4.47], [1.92, 9.94, 5.91], [6.08, 6.45, 11.05], [6.44, 2.6, 6.88], [4.56, 7.12, 4.97], [1.58, 7.77, 6.72], [1.97, 8.01, 2.96], [0.28, 11.42, 6.65], [10.94, 11.43, 11.94], [10.36, 3.1, 11.38], [4.22, 1.45, 4.56], [2.51, 6.49, 0.38], [10.83, 0.56, 2.36], [0.31, 1.09, 11.63], [8.82, 4.75, 7.75], [7.22, 8.96, 6.29], [8.74, 1.56, 12.26], [0.18, 2.73, 0.3], [5.53, 5.79, 6.62], [7.28, 7.78, 9.56], [7.52, 6.25, 0.29], [3.87, 7.96, 1.66], [1.86, 0.85, 2.9], [3.43, 11.75, 11.6], [10.49, 4.54, 9.41], [9.97, 12.97, 0.33], [12.54, 3.35, 4.31], [2.28, 12.14, 1.47], [0.15, 11.89, 12.19], [10.2, 7.9, 11.99], [12.12, 6.28, 9.7], [5.72, 7.28, 2.88], [10.05, 12.64, 10.14], [5.05, 9.39, 5.45], [11.52, 1.36, 10.28], [8.52, 8.72, 4.43], [7.38, 0.6, 5.99]]}}, "density": {"method": "The volume that VASP's r²SCAN+rVV10 gave after the learned potential's quench.", "known_error": "It was about 4% under the measured density in 32 chalcogenide glasses and films.", "g_per_cm3": 3.0}, "thermal_conductivity": {"method": "Calculated by the harmonic theory of Allen and Feldman, in r²SCAN+rVV10 without spin, by our plane-wave PAW DFT code. That relaxed the cell's atoms again at its volume, to 0.003 eV/Å, and found its force constants by perturbation theory, at 300 eV and Γ. They were interpolated to 4×4×4 wavevectors, with the long-ranged forces of the Born charges. A mode's diffusivity sums its couplings to the others by the heat flux, and we gave that sum's delta function a Gaussian's standard deviation of 0.76 meV, which is four spacings of the lower half of the modes. The modes have Bose–Einstein statistics, and the structure is frozen at every temperature. Anharmonicity, the long free paths of sound waves, any electrons' heat and a film's interfaces are left out.", "known_error": "It usually reads low, and it failed its check on changes. For about 35 chalcogenide glasses and films at room temperature, it gave a median of about 0.75 of the measured value, and 0.6 to 1.15 for eight in ten. Most bulk selenides read about 0.7, as did Ge₂Sb₂Te₅, the best-measured film, while one laboratory's films and two Te-rich glasses mostly read high. It followed the changes among bulk Ge–Ga–Se glasses, but among like tellurides it did worse than assuming none. Other temperatures are unchecked, and many such glasses soften or crystallise below 600 K.", "cautions": ["Some of these results are doubtful; see the notes after them."], "at_300_k_w_per_m_k": 0.339, "along_x_y_and_z_at_300_k_w_per_m_k": [0.334, 0.337, 0.348], "by_temperature_w_per_m_k": {"100 K": 0.259, "150 K": 0.3, "200 K": 0.321, "250 K": 0.332, "300 K": 0.339, "400 K": 0.347, "500 K": 0.351, "600 K": 0.353}, "notes_on_the_results": {"cautions": ["In this cell, halving or doubling the Gaussian changes the value at 100 K by 10%."]}}, "dielectric_response": {"method": "Perturbation theory in r²SCAN+rVV10 by our DFT code, on one shifted k-point, with the ions' part from the harmonic modes at Γ. One soft mode can dominate that part in a cell.", "known_error": "These weren't checked against measurements, and defect levels in a quenched cell's gap can inflate them. In 99 chalcogenide cells the electronic constant was a median 6% above that of a method in VASP, and the static one 9%. In this cell, the program warned that the k-points may be too few for this response.", "electronic_dielectric_constant": 9.06, "static_dielectric_constant": 11.6, "mean_born_charges_e": {"Ge": 0.53, "S": -1.79, "Si": 1.31}}, "run_times": ["r²SCAN+rVV10 relaxation, perturbation theory with a field and Allen–Feldman sums in our DFT code (100 atoms): 460 s on 16 vCPUs (AMD EPYC)."]}